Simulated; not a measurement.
{"formula": "Sr5Al2As6", "space_group": "Pbam", "property": "lattice thermal conductivity", "of": {"temperature_K": 300}, "method": {"name": "the phonons' Boltzmann equation with three-phonon, four-phonon and isotope scattering, and wave-like tunnelling between branches, on forces from r²SCAN+rVV10", "program": "The DFT code, phono3py 4.13 and FourPhonon 1.3, with our own scripts for the force constants", "known_error": "In our test of r²SCAN near 300 K on 44 crystals that are bonded in three dimensions, it lay typically 13% above single crystals' measured values and 50% above polycrystals', and one in ten was off by a factor of 2."}, "notes": ["The crystal is taken as perfectly ordered, and any mixing of its elements on one kind of site, as in a solid solution, would usually lower the conductivity, and greatly if their masses differ widely.", "The conductivity is a mean over directions, for the perfect lattice as it is at 0 K, whether or not that survives to this temperature.", "The force constants were fitted to the forces in 54 randomly displaced supercells, with Born charges found by perturbation theory with r²SCAN.", "The strongest bonds set the cubic forces' share, which says little of a loosely held atom.", "The carriers' medians are weighted by the heat that each mode carries, and that of the free path needn't be the product of the other two. These medians follow whichever modes still carry the heat, so more scattering can raise them.", "Branches are counted from the lowest at each wavevector.", "The phonons' mesh has 195 wavevectors, and a listed mode's share of the heat is that of all its equivalent wavevectors together. The modes nearest Γ also stand for the longer waves that the mesh misses, so their shares, and those of the lowest frequencies, depend on the mesh.", "Tunnelling between branches is in the conductivity, and is left out of the shares of the heat and of the medians.", "An element's sites are numbered in the order in which the structure lists them.", "Wavevectors q are in the reciprocal axes of the conventional cell."], "caution": "The crystal's structure or ground state is in some doubt; see the notes after the results.", "structure": {"cell": {"a": 11.975, "b": 13.699, "c": 4.267}, "sites": [["Sr", "2a", 0, 0, 0], ["Sr", "4g", 0.0879, 0.2535, 0], ["Sr", "4g", 0.1747, 0.5118, 0], ["Al", "4h", 0.1741, 0.7094, 0.5], ["As", "4g", 0.1607, 0.8096, 0], ["As", "4h", 0.0097, 0.4085, 0.5], ["As", "4h", 0.1613, 0.1005, 0.5]], "relaxed_in": "r²SCAN+rVV10", "starting_structure": "a calculated one from the Alexandria database"}, "values": {"conductivity_W_per_m_K": 2.7, "conductivity_by_axis_W_per_m_K": {"a": 2.4, "b": 2.0, "c": 3.6}, "isotopically_pure_conductivity_W_per_m_K": 2.7, "conductivity_in_100_nm_grains_W_per_m_K": 1.9, "conductivity_by_axis_within_one_100_nm_grain_W_per_m_K": {"a": 1.7, "b": 1.3, "c": 2.6}, "frequency_below_which_heat_is_carried_in_100_nm_grains_cm-1": {"50%": 58, "90%": 129}, "percent_of_heat_by_the_lowest_three_branches_in_100_nm_grains": 41, "lattice_thermal_diffusivity_mm2_per_s": 1.8, "isochoric_heat_capacity_MJ_per_m3_K": 1.46, "heat_carriers": {"median_free_path_nm": 32, "median_speed_km_per_s": 2.5, "median_lifetime_ps": 12, "percent_of_heat_capacity_that_carries_half_the_heat": 0.86}, "frequency_below_which_heat_is_carried_cm-1": {"50%": 44, "90%": 117}, "percent_of_heat_by_frequency_cm-1": {"0 to 40": 45, "40 to 60": 20, "60 to 80": 10, "80 to 100": 8, "100 to 120": 8, "120 to 140": 5, "over 140": 5}, "percent_of_heat_by_branch": {"1": 17, "2": 20, "3": 18, "4": 5, "5": 7, "6": 1, "7 to 78": 32}, "modes_that_carry_the_most_heat": [{"branch": 3, "at": "q = (0, 0, 1/13)", "equivalent_wavevectors": 2, "frequency_cm-1": 28, "speed_km_per_s": 4.6, "lifetime_ps": 63, "percent_of_heat": 5.3}, {"branch": 3, "at": "q = (0, 1/3, 0)", "equivalent_wavevectors": 2, "frequency_cm-1": 36, "speed_km_per_s": 4.2, "lifetime_ps": 34, "percent_of_heat": 3.8}, {"branch": 3, "at": "q = (1/5, 0, 0)", "equivalent_wavevectors": 2, "frequency_cm-1": 27, "speed_km_per_s": 4.8, "lifetime_ps": 44, "percent_of_heat": 3.7}, {"branch": 2, "at": "q = (1/5, 0, 1/13)", "equivalent_wavevectors": 4, "frequency_cm-1": 25, "speed_km_per_s": 2.9, "lifetime_ps": 55, "percent_of_heat": 3.2}, {"branch": 1, "at": "q = (0, 1/3, 1/13)", "equivalent_wavevectors": 4, "frequency_cm-1": 26, "speed_km_per_s": 2.5, "lifetime_ps": 54, "percent_of_heat": 3.0}, {"branch": 1, "at": "q = (1/5, 1/3, 1/13)", "equivalent_wavevectors": 8, "frequency_cm-1": 30, "speed_km_per_s": 2.5, "lifetime_ps": 28, "percent_of_heat": 2.6}, {"branch": 2, "at": "q = (1/5, 1/3, 0)", "equivalent_wavevectors": 4, "frequency_cm-1": 29, "speed_km_per_s": 2.8, "lifetime_ps": 35, "percent_of_heat": 2.5}, {"branch": 3, "at": "q = (1/5, 0, 1/13)", "equivalent_wavevectors": 4, "frequency_cm-1": 38, "speed_km_per_s": 4.4, "lifetime_ps": 18, "percent_of_heat": 2.4}], "heat_capacity_weighted_anharmonic_linewidth_percent_of_frequency": 1.6, "cubic_forces_at_classical_thermal_displacements_percent_of_harmonic": 19, "four_phonon_percent_of_heat_carrying_phonons_scattering": 5, "tunnelling_percent_of_conductivity": 9}, "ground_state": {"method": "r²SCAN+rVV10", "program": "dft", "energy_above_hull_meV_per_atom": 19, "magnetic_order": "none"}, "notes_on_the_results": {"notes": ["The conductivity would be 5% higher without four-phonon scattering, and 2% lower in the relaxation-time approximation.", "Our own correction for the longest sound waves, which phono3py's mesh samples poorly, gives 15% of the conductivity.", "The grains' walls are taken to scatter every phonon. The conductivity in grains includes 0.23 W/(m K) of tunnelling, which was calculated again with the walls' scattering added to the modes' widths. The values by axis within one grain include tunnelling.", "Tunnelling isn't calculated again for the mean values without four-phonon scattering and with one isotope of each element, but is held at 0.23 W/(m K).", "By the fitted force constants, the lowest optical mode at Γ is 54 cm⁻¹, moving the atoms mostly along c, with 70% of its kinetic energy on Sr (54% on Sr1 and 12% on Sr3) and 27% on As (17% on As3); and the lowest mode of the waves that double the cell, at q = (0, 1/2, 0), is 31 cm⁻¹, moving the atoms mostly along c, with 49% of its kinetic energy on Sr (19% on Sr2 and 18% on Sr3) and 46% on As (16% on As2 and 16% on As3). Under 40 cm⁻¹ the fit can be off by tens of cm⁻¹, and can hide a weak instability. A mode can be low because its atoms are heavy, so these shares needn't show which atom is held most loosely.", "A separate calculation of its harmonic spectrum, by frozen waves, found no imaginary mode at its own wavevectors.", "The remaining notes are on the crystal's structure and ground state.", "In r²SCAN+rVV10, a gap as narrow as this crystal's is often half the real one, or less."]}, "run_times": {"this_property": ["Drawing of randomly displaced supercells: 2 s on 4 vCPUs (AMD EPYC).", "r²SCAN+rVV10 single point, 58 runs: from 14 s (78 atoms, 4 k-points) to 3.3 min (130 atoms, 2×2×2 k-mesh) on 16 vCPUs, summing to 49 min.", "r²SCAN DFPT permittivity and Born charges with their ground state (26 atoms, 56 k-points, further k-points of its own for the field's response): 6.4 min on 16 vCPUs (Intel Xeon).", "phono3py and FourPhonon, phonon Boltzmann transport with three-phonon scattering and randomly sampled four-phonon processes, after a fit of force constants to given forces (26 atoms, 195 three-phonon q-points): 6.1 min on 16 vCPUs (AMD EPYC).", "Together these used 16 vCPU-hours."]}}